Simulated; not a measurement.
{"formula": "Sr2Ag4AuZn3", "space_group": "P-4m2", "property": "relaxed structure and formation energy", "method": {"name": "r²SCAN", "program": "dft", "known_error": "On alloys and other crystals with few anions or none in our tests, it missed measured formation enthalpies by 0.05 eV per atom and volumes by 1.5% on average. Its competing phases and elements may have used any of our builds. Put on one zero, their energies agreed within 0.13 meV per atom in nine of ten, but about one magnetic run in fifty ended in another state."}, "notes": ["A learned potential took the relaxation's first steps, and DFT finished it. No distortion of lower symmetry was looked for, except any that an order of spins or orbitals brings, so the crystal may be unstable against one.", "The values with spin–orbit coupling rest on a further run, with no atom moved. All the others leave it out.", "The hull is built from a list of measured and predicted phases of these elements, in the same method. Most of those were relaxed by a learned potential and then loosely by DFT, which in a few left the potential's cell as it was.", "In our tests the cohesive energies of 22 transition metals missed by 0.4 eV per atom on average, and a compound carries its elements' errors in proportion.", "The states at the Fermi level are averaged over about 0.1 eV.", "A label such as Ag1 counts that element's sites, in the structure's order.", "The formation energy is relative to fcc Sr (ferromagnetic in r²SCAN, unlike the real metal; the moments lower that metal by about 8 meV per Sr atom), fcc Ag, fcc Au and hcp Zn.", "Our list of phases has no other structure of this formula, so none was compared."], "values": {"formation_energy_eV_per_atom": -0.24, "energy_above_hull_meV_per_atom": 83, "cohesive_energy_eV_per_atom": 2.53, "band_gap_eV": 0.0, "states_at_fermi_level_per_eV_per_atom": 0.43, "unenhanced_sommerfeld_coefficient_mJ_per_K2_per_mol_of_atoms": 1.01, "density_g_per_cm3": 7.51, "volume_Å3_per_atom": 22.11, "magnetic_order": "none", "formation_energy_with_spin_orbit_eV_per_atom": -0.24, "band_gap_with_spin_orbit_eV": 0.0, "states_at_fermi_level_with_spin_orbit_per_eV_per_atom": 0.43, "dimensions_of_bonding": 3, "is_polar": false, "nearest_neighbours_Å": {"Ag–Zn": 2.54, "Ag–Au": 2.72, "Sr–Ag": 3.44}, "neighbours": {"Sr": "8 Ag (4 at 3.44 and 4 at 3.51 Å), 2 Au at 3.45 Å and 6 Zn (2 at 3.45 and 4 at 3.56 Å)", "Ag1 and Ag2": "4 Zn at 2.60 Å, 4 Ag at 3.26 Å and 4 Sr at 3.51 Å", "Ag3": "3 Zn (1 at 2.54 and 2 at 2.72 Å), 2 Au at 2.72 Å and 4 Sr at 3.44 Å", "Au": "4 Ag at 2.72 Å, 4 Zn at 3.26 Å and 4 Sr at 3.45 Å [distorted cuboctahedron]", "Zn1": "4 Ag at 2.72 Å, 4 Au at 3.26 Å and 4 Sr at 3.45 Å [distorted cuboctahedron]", "Zn2": "5 Ag (1 at 2.54 and 4 at 2.60 Å) and 4 Sr at 3.56 Å"}, "lowest_mixture_of_other_formulas": [{"formula": "Sr2Ag6Zn3", "space_group": "R-3c", "share_of_atoms": 0.571, "formation_energy_eV_per_atom": -0.226, "structure_is_by_analogy": true}, {"formula": "Sr3Au4Zn4", "space_group": "Immm", "share_of_atoms": 0.275, "formation_energy_eV_per_atom": -0.598, "structure_is_from": "OQMD"}, {"formula": "SrAg5", "space_group": "P6/mmm", "share_of_atoms": 0.106, "formation_energy_eV_per_atom": -0.181, "structure_is_from": "the Materials Project"}, {"formula": "Sr4Zn51", "space_group": "R-3", "share_of_atoms": 0.048, "formation_energy_eV_per_atom": -0.219, "structure_is_from": "the Materials Project"}], "energy_above_that_mixture_meV_per_atom": 83}, "structure": {"cell": {"a": 4.608, "c": 10.414}, "sites": [["Sr", "2g", 0, 0.5, 0.2537], ["Ag", "1a", 0, 0, 0], ["Ag", "1b", 0.5, 0.5, 0], ["Ag", "2g", 0, 0.5, 0.6396], ["Au", "1c", 0.5, 0.5, 0.5], ["Zn", "1d", 0, 0, 0.5], ["Zn", "2g", 0, 0.5, 0.8834]], "relaxed_in": "r²SCAN", "before_relaxation": {"source": "a calculated one from the Alexandria database", "space_group": "P-4m2", "cell": {"a": 4.614, "c": 10.757}, "sites": [["Sr", "2g", 0, 0.5, 0.2544], ["Ag", "1a", 0, 0, 0], ["Ag", "1b", 0.5, 0.5, 0], ["Ag", "2g", 0, 0.5, 0.6411], ["Au", "1c", 0.5, 0.5, 0.5], ["Zn", "1d", 0, 0, 0.5], ["Zn", "2g", 0, 0.5, 0.8792]]}}, "notes_on_the_results": {"notes": ["No lower state came from starting with parallel spins."]}, "run_times": {"relaxation_and_ground_state": ["The learned potential PET-MAD, first guess at the structure, which DFT may not use (10 atoms): 12 s on 4 vCPUs (AMD EPYC).", "r²SCAN single point, 5 runs (10 atoms): from 21 s (144 k-points, light settings) to 31 s (75 k-points, spin-polarised) on 4 vCPUs (Intel Xeon), summing to 2.2 min.", "r²SCAN relaxation (10 atoms, 192 k-points, 6 steps): 8 s on 16 vCPUs (AMD EPYC).", "r²SCAN single point with band energies (10 atoms, 196 k-points, bands at 121 k-points): 11 s on 16 vCPUs (AMD EPYC).", "r²SCAN single point with density of states (10 atoms, 147 k-points, 1,176-point k-mesh for the density of states): 12 s on 16 vCPUs (AMD EPYC).", "r²SCAN+SOC single point with density of states (10 atoms, 147 k-points, 1,176-point k-mesh for the density of states): 37 s on 16 vCPUs (AMD EPYC).", "Together these used 28 vCPU-minutes."]}}